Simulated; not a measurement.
{"formula": "Tl2ThF6", "space_group": "P-62m", "property": "effective masses", "method": {"name": "r²SCAN without spin–orbit coupling or phonons, as the bare bands' conductivity masses, averaged over each edge's carriers at 300 K", "program": "The DFT code and BoltzTraP2 26.3.1", "known_error": "We have no test on the bands of thorium, whose masses depend strongly on the functional."}, "notes": ["A carrier's mass is the harmonic mean over directions.", "The distance to the next band is the least at one k-point, among the states within 0.1 eV of the edge.", "In reality an actinide's 5f bands are much changed by spin–orbit coupling and by correlation, which are left out, so the figures for any edge that is made of them are only a rough guide.", "The remaining notes are on the crystal's structure and ground state.", "Without spin–orbit coupling, the gap in r²SCAN of a halide of Tl or Pb is typically about 10% too narrow.", "With spin–orbit coupling a gap in r²SCAN is usually too narrow, so it needn't be nearer the real one than the gap without."], "structure": {"cell": {"a": 6.87, "c": 3.842}, "sites": [["Tl", "2c", "1/3", "2/3", 0], ["Th", "1b", 0, 0, 0.5], ["F", "3f", 0.2197, 0, 0], ["F", "3g", 0.6674, 0, 0.5]], "relaxed_in": "r²SCAN", "starting_structure": "a calculated one from the Alexandria database"}, "values": {"electron_mass_mₑ": 0.59, "electron_masses_by_direction_mₑ": {"in the ab plane": 1.2, "along c": 0.29}, "electron_density_of_states_mass_mₑ": 0.74, "effective_density_of_conduction_states_at_300_K_per_cm3": 1.6e+19, "conduction_bottom_at": "A", "distance_to_the_next_conduction_band_eV": 1.42, "hole_mass_mₑ": 2.5, "hole_masses_by_direction_mₑ": {"in the ab plane": 3.5, "along c": 1.7}, "hole_density_of_states_mass_mₑ": 6.4, "effective_density_of_valence_states_at_300_K_per_cm3": 4.1e+20, "valence_top_at": "A", "distance_to_the_next_valence_band_eV": 0.0}, "ground_state": {"method": "r²SCAN", "program": "dft", "energy_above_hull_meV_per_atom": 0, "magnetic_order": "none"}, "notes_on_the_results": {"notes": ["The remaining notes are on the crystal's structure and ground state.", "An estimate puts this formula's other structure higher. It rests on a stored DFT result in the DFT code's r²SCAN+rVV10, shifted by a fit to the scale of the DFT code's r²SCAN. Only the shift depends on a structure that a learned potential relaxed."]}, "run_times": {"this_property": ["r²SCAN single point with band energies, 4 runs (9 atoms, 96 k-points): from 10 s (bands at 128 k-points) to 11 s (bands at 145 k-points) on 4 vCPUs (Intel Xeon), summing to 42 s.", "r²SCAN single point with band energies, 2 runs (9 atoms, 96 k-points, bands at 320 k-points): 12 to 13 s each on 16 vCPUs (Intel Xeon).", "BoltzTraP2, band interpolation and Boltzmann transport (9 atoms, 3 bands, 310 irreducible k-points): 16 s on 4 vCPUs (Intel Xeon).", "Together these used 11 vCPU-minutes."]}}